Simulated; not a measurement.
{"formula": "Ce2(CN2)N2", "space_group": "P-3m1", "property": "relaxed structure and formation energy", "method": {"name": "r²SCAN", "program": "dft", "known_error": "On compounds other than oxides and halides in our tests, it missed measured formation enthalpies by 0.06 eV per atom and volumes by 1.6% on average. Its competing phases and elements may have used any of our builds. Put on one zero, their energies agreed within 0.13 meV per atom in nine of ten, but about one magnetic run in fifty ended in another state."}, "notes": ["A learned potential took the relaxation's first steps, and DFT finished it. No distortion of lower symmetry was looked for, except any that an order of spins or orbitals brings, so the crystal may be unstable against one.", "The hull is built from a list of measured and predicted phases of these elements, in the same method. Most of those were relaxed by a learned potential and then loosely by DFT, which in a few left the potential's cell as it was.", "A label such as N1 counts that element's sites, in the structure's order.", "The formation energy is relative to fcc Ce, graphite and N₂ molecules.", "The gap in r²SCAN is typically 20 to 30% too narrow, by our tests."], "structure": {"cell": {"a": 3.84, "c": 8.283}, "sites": [["Ce", "2d", "1/3", "2/3", 0.3258], ["C", "1a", 0, 0, 0], ["N", "2c", 0, 0, 0.1482], ["N", "2d", "1/3", "2/3", 0.6024]], "relaxed_in": "r²SCAN", "before_relaxation": {"source": "a calculated one, made by putting other elements into a structure from the Materials Project or the Crystallography Open Database and relaxing it with the learned potential PET-OMat", "space_group": "P-3m1", "cell": {"a": 3.852, "c": 8.325}, "sites": [["Ce", "2d", "1/3", "2/3", 0.3258], ["C", "1a", 0, 0, 0], ["N", "2c", 0, 0, 0.1487], ["N", "2d", "1/3", "2/3", 0.602]]}}, "values": {"formation_energy_eV_per_atom": -1.243, "energy_above_hull_meV_per_atom": 0, "cohesive_energy_eV_per_atom": 6.2, "band_gap_eV": 1.22, "gap_is_direct": false, "least_direct_gap_eV": 1.27, "density_g_per_cm3": 5.47, "volume_Å3_per_atom": 15.11, "magnetic_order": "none", "dimensions_of_bonding": 3, "is_polar": false, "nearest_neighbours_Å": {"C–N": 1.23, "Ce–N": 2.29}, "neighbours": {"Ce": "7 N (1 at 2.29, 3 at 2.30 and 3 at 2.66 Å) and 9 Ce (3 at 3.64 and 6 at 3.84 Å)", "C": "2 N at 1.23 Å (180° apart)", "N1": "1 C at 1.23 Å and 3 Ce at 2.66 Å", "N2": "4 Ce (1 at 2.29 and 3 at 2.30 Å)"}, "lowest_mixture_of_other_formulas": [{"formula": "Ce2(CN2)3", "space_group": "C2/m", "share_of_atoms": 0.524, "formation_energy_eV_per_atom": -0.881, "structure_is_from": "the Materials Project"}, {"formula": "Ce3N4", "space_group": "R-3m", "share_of_atoms": 0.444, "formation_energy_eV_per_atom": -1.582, "structure_is_by_analogy": true}, {"formula": "N2", "space_group": "Pa-3", "share_of_atoms": 0.032, "formation_energy_eV_per_atom": -0.016, "structure_is_from": "the Materials Project"}], "energy_above_that_mixture_meV_per_atom": -78}, "notes_on_the_results": {"notes": ["Through its 7 N, Ce shares edges with 9 Ce. That count leaves out C.", "Another structure of this formula, one from Alexandria in space group I4/mmm, lies 125 meV per atom above the crystal.", "The relaxed crystal is itself among the listed phases, one from our own calculations.", "No moments survive from a start with parallel spins.", "The band gap is indirect, from K to Γ. The least direct gap lies at K."]}, "run_times": {"relaxation_and_ground_state": ["r²SCAN single point, 2 runs (7 atoms): 7 s (108 k-points, spin-polarised) and 8 s (450 k-points) on 4 vCPUs.", "r²SCAN relaxation (7 atoms, 108 k-points, 5 steps): 7 s on 4 vCPUs (Intel Xeon).", "r²SCAN single point with band energies, 2 runs (7 atoms, 108 k-points): 6 s (bands at 17 k-points) and 8 s (bands at 100 k-points) on 4 vCPUs (AMD EPYC).", "Together these used 2.4 vCPU-minutes."]}}